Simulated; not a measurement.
{"step": "Cu(hfac)(cod)* + O* → Cu(cyclo[CH2CH2CHCHCH2CHCHCH])(hfac)* + OH*", "abbreviations": {"cod": "1,5-cyclooctadiene, C8H12", "hfac": "hexafluoroacetylacetonate, C5HO2F6"}, "face": "Cu(111)", "about": "Part of a network of reactions for the thermal atomic layer deposition of Cu on itself. The slab was cut from the crystal at rev-vdW-DF2's lattice (a = 3.608 Å), and is 6.2 Å thick, with its lowest 50% of atoms held. In rev-vdW-DF2's tests of this slab with Cl, CO and an adatom, a finer k-mesh than the energies' moved an energy of adsorption by up to 0.02 eV (1.4%), a wider cell (where the site was the same) by 0.03 eV (2.2%), and more held layers by 0.04 eV (3.0%), where the percentages are of those energies' mean size.", "method": "Plane-wave PAW DFT in our DFT code. rev-vdW-DF2 made the structures and vibrations, from starts that learned potentials proposed, and r²SCAN+rVV10, optB88-vdW and RPBE are single points on those structures. optB88-vdW is close kin to rev-vdW-DF2, so their agreement shows little, and RPBE has no dispersion, so it binds large fragments too weakly. A star marks what is adsorbed. Each fragment is alone in its cell on a clean face, where a film that grows is crowded and rough. Energies are electronic, with no zero-point energy unless they say so. The slab is Cu100, with its lowest 50 atoms held, in a cell of 1.41 nm² by 25 Å, with a dipole correction. Its k-mesh is 2×2 shifted for structures and 3×3 shifted for energies, which are extrapolated from a Gaussian smearing of 0.2 eV. Each energy had a search for lower electronic states. rev-vdW-DF2's also tested for a magnet, and the other methods have spin only where it found one. Wavenumbers are with the slab held still, so by the reduced mass the stretch of a bond to one of its atoms is too low, by up to about half where that atom is much the lighter. Reactants and products are each at their lowest found, and apart, from runs that aren't among those timed here. For a metal complex that any cycle doses, a whole silane, H2, O2, O3 and N2O, that is only among the forms in which it lands from the gas. Atoms count as bonded within 1.22 times the sum of their covalent radii plus 0.1 Å, and hollows of different stacking aren't told apart.", "search": "The learned potential PET-MAD began 18 scans and 40 guesses with the bonds half made, and refined the lowest, which it also tried at 24 other places. Another learned potential climbed from 32 copies of the lowest tops. DFT tried 4 of the lowest paths, and a lower one may exist. Moves between sites and conformers are taken to be faster than the step. One calculator jumped between all these structures, which is the likely cause of any warning on its trajectory's energy.", "known_errors": ["Against 15 barriers of small molecules on Ru, Rh, Ir and NiAl, derived from measurements (three are those of functionals that match molecular beams, one of them RPBE), the mean absolute error was 0.41 eV (46% of the mean size) in rev-vdW-DF2, 0.50 (55%) in r²SCAN+rVV10, 0.35 (39%) in optB88-vdW and 0.16 (18%) in RPBE. On average rev-vdW-DF2 put the 7 from the gas 0.56 eV (77%) too low, the 5 splittings on the surface 0.29 eV (31%) too low and the 3 recombinations 0.28 eV (22%) too high. In rev-vdW-DF2, 29 differences between them of over 0.2 eV (0.87 on average) were 58% off, and 86% had the right sign. So rev-vdW-DF2 missed our pass mark (0.2 eV and 25%, with differences under 50% off and 85% right in sign). RPBE met it. Trends between faces are barely tested. No measured case had a halogen, a precursor or a large ligand, or was on Mo or a silicide.", "In all 26 whole reactions that were checked against tabulated enthalpies (of metal halides, carbonyls and RuO₄), all four methods put the way from the gaseous precursor to the film too far uphill, by a mean 1.6 to 1.9 eV a molecule (47% to 57% of the mean size). Their spread doesn't show this error, and how it's shared among the steps is unknown.", "A random 162 steps were searched again on PET-MAD alone, about three times as hard and from another seed. In rev-vdW-DF2 its top was over 0.1 eV lower (about 14% of a typical barrier) in 24, and that much higher in 11. Only 10 of the lower ones were converged saddles that lead to the products, and those were at most 0.5 eV lower.", "As a test of the program alone, VASP made r²SCAN+rVV10 single points on the same structures for 1099 steps of smaller fragments without spin. Its barriers differed from our DFT code's by a mean 0.004 eV (0.6% of their mean size), and by at most 0.03."], "outcome": "The top is a saddle that was converged on DFT's forces, with a negative curvature along its mode. DFT relaxations from its two sides gave the structures before and after it. Those could stop at 0.05 eV/Å, so either may be a shelf and no true minimum.", "top_above_the_reactants_eV": {"rev-vdW-DF2": 0.6, "r²SCAN+rVV10": 0.5, "optB88-vdW": 0.64, "RPBE": 1.26, "range": "0.76 eV, 101% of their mean size (0.14 eV without RPBE)"}, "reaction_energy_eV": {"rev-vdW-DF2": -0.13, "r²SCAN+rVV10": -0.37, "optB88-vdW": -0.07, "RPBE": 0.6, "range": "0.97 eV, 332% of their mean size (0.30 eV without RPBE)", "signs": "differ, but only by RPBE's"}, "rates": {"about": "By transition-state theory, at kT/h over the highest in free energy of the top and the two sides, with no tunnelling, diffusion or count of equivalent paths. Where two fragments meet, a constant is per site, and is to be multiplied by both coverages. The adsorbate's atoms vibrate harmonically on a rigid slab, with imaginary modes and those under 50 cm⁻¹ raised to that, which understates the entropy of what is loosely bound.", "°C": [200, 300, 400], "forward": {"rev-vdW-DF2_zero_point_change_to_the_top_eV": -0.22, "rev-vdW-DF2_prefactor_over_the_top_at_300_°C_per_s": "3.0e+12", "log10_rate_constant_per_s": {"rev-vdW-DF2": [8.3, 9.1, 9.7], "r²SCAN+rVV10": [9.5, 10.0, 10.5], "optB88-vdW": [7.9, 8.8, 9.4], "RPBE": [1.3, 3.3, 4.8], "range": [8.2, 6.7, 5.7], "range_without_RPBE": [1.6, 1.2, 1.1]}}, "backward": {"rev-vdW-DF2_zero_point_change_to_the_top_eV": -0.1, "rev-vdW-DF2_prefactor_over_the_top_at_300_°C_per_s": "2.0e+12", "log10_rate_constant_per_s": {"rev-vdW-DF2": [5.7, 6.8, 7.6], "r²SCAN+rVV10": [4.2, 5.6, 6.6], "optB88-vdW": [5.9, 7.0, 7.8], "RPBE": [6.4, 7.4, 8.1], "range": [2.2, 1.8, 1.5], "range_without_RPBE": [1.7, 1.4, 1.2]}}}, "in_rev-vdW-DF2": {"apart": {"Cu(hfac)(cod)*": "Cu to 1 Cu", "O*": "O to 3 Cu", "Cu(cyclo[CH2CH2CHCHCH2CHCHCH])(hfac)*": "Cu to 3 Cu; C to 1 Cu", "OH*": "O to 3 Cu"}, "along_the_path": {"before": {"eV_against_the_top_on_the_structures_mesh": -0.71, "parting_C19–H21_Å": 1.1, "forming_H21–O36_Å": 2.33, "bonded": "Cu to 3 Cu; O to 3 Cu"}, "top": {"eV_against_the_top_on_the_structures_mesh": 0.0, "parting_C19–H21_Å": 1.39, "forming_H21–O36_Å": 1.24, "bonded": "Cu to 3 Cu; C to 1 Cu; O to 3 Cu"}, "after": {"eV_against_the_top_on_the_structures_mesh": -0.52, "parting_C19–H21_Å": 2.68, "forming_H21–O36_Å": 0.98, "bonded": "Cu to 3 Cu; C to 1 Cu; O to 3 Cu"}}, "at_the_top": {"bonds_to_the_slab_Å": {"Cu1–Cu(s)": [2.46, 2.49, 2.71], "C4–Cu(s)": [2.27], "O36–Cu(s)": [1.95, 1.95, 1.97]}, "own_bonds_Å": {"C2–C4": 1.4, "C4–C6": 1.52, "C6–C9": 1.52, "Cu1–C12": 2.24, "C9–C12": 1.5, "Cu1–C14": 2.16, "C12–C14": 1.38, "C14–C16": 1.52, "C2–C19": 1.42, "C16–C19": 1.53, "C19–H21": 1.39, "Cu1–O22": 2.08, "O22–C23": 1.26, "C23–C24": 1.41, "C24–C26": 1.41, "Cu1–O27": 2.21, "C26–O27": 1.26, "C26–C28": 1.55, "C28–F29": 1.36, "C28–F30": 1.35, "C28–F31": 1.36, "C23–C32": 1.55, "C32–F33": 1.36, "C32–F34": 1.36, "C32–F35": 1.34, "H21–O36": 1.24}, "bader_charge_e": -1.1, "bader_charges_e": {"Cu1": 0.5, "C2": -0.04, "C4": -0.13, "C6": 0.06, "C9": 0.04, "C12": -0.09, "C14": -0.09, "C16": 0.05, "C19": -0.13, "O22": -1.11, "C23": 0.84, "C24": -0.06, "C26": 0.87, "O27": -1.12, "C28": 1.72, "F29": -0.62, "F30": -0.64, "F31": -0.64, "C32": 1.73, "F33": -0.62, "F34": -0.64, "F35": -0.64, "O36": -1.02}, "work_function_eV": {"clean": 5.04, "with_it": 4.6}, "d_band_centre_of_the_bonded_atoms_when_clean_eV": -2.45, "largest_move_of_a_slab_atom_Å": 0.23, "wavenumbers_cm-1": "1390i 20 26 30 33 39 40 49 66 75 78 88 94 111 113 124 137 144 156 170 178 211 223 241 243 248 282 292 294 305 321 332 352 358 398 428 441 486 493 501 539 546 556 568 640 647 686 691 701 708 735 740 777 778 785 802 838 852 882 915 938 961 973 1004 1029 1051 1054 1056 1065 1107 1124 1135 1146 1153 1161 1200 1223 1237 1245 1250 1257 1269 1313 1330 1337 1348 1364 1390 1406 1409 1427 1469 1502 1513 1558 1588 2713 2869 2883 2908 2909 2920 2960 2964 2978 3015 3032 3121", "structure_Å": "Cu1 0.00 0.00 2.05; C2 4.03 0.45 2.65; H3 4.85 1.04 2.19; C4 4.14 -0.93 2.42; H5 5.16 -1.20 2.11; C6 3.51 -1.99 3.30; H7 4.13 -2.90 3.18; H8 3.63 -1.69 4.35; C9 2.07 -2.42 3.08; H10 1.94 -2.77 2.02; H11 1.89 -3.33 3.68; C12 0.95 -1.49 3.43; H13 -0.02 -2.01 3.47; C14 0.95 -0.23 3.98; H15 -0.01 0.05 4.44; C16 2.06 0.73 4.35; H17 1.56 1.63 4.75; H18 2.60 0.30 5.21; C19 3.09 1.25 3.34; H20 3.57 2.16 3.73; H21 2.54 1.98 2.30; O22 -0.44 1.95 2.64; C23 -1.54 2.34 3.12; C24 -2.73 1.63 3.30; H25 -3.59 2.17 3.69; C26 -2.84 0.23 3.19; O27 -1.98 -0.61 2.80; C28 -4.17 -0.39 3.71; F29 -4.08 -0.59 5.05; F30 -4.43 -1.58 3.13; F31 -5.25 0.42 3.49; C32 -1.52 3.79 3.67; F33 -1.29 3.76 5.02; F34 -2.70 4.43 3.49; F35 -0.55 4.54 3.12; O36 2.29 2.61 1.25; Cu(s) 0.97 -1.04 0.00; Cu(s) -0.35 1.21 -0.06; Cu(s) -1.55 -0.99 0.07; Cu(s) 3.58 -1.01 0.23; Cu(s) 2.20 1.11 0.01; Cu(s) 0.92 3.46 0.12; Cu(s) 3.61 3.46 0.09"}}, "notes": ["Cu(hfac)(cod)* is taken as it lands from the gas, with no full bond from its Cu to the slab. A form with one may be much lower, and may be the one in which it lands on another face.", "Whatever has over nine atoms other than H is in a wider cell than the rest. Each energy is taken against its own cell's clean slab."], "notes_on_the_results": {"doubts": ["The minimum just before the top, with the reactants side by side, lies 0.11 eV below them apart, so the barrier from there is that much higher."]}, "run_times": ["a search for a fragment's poses with the learned potential PET-MAD (135 atoms): 1,754 s on 16 vCPUs (AMD EPYC).", "a search for a step's saddles with the learned potential PET-MAD (136 atoms): 3,714 s on 16 vCPUs (AMD EPYC).", "rev-vdW-DF2 search for a saddle and its ends in our DFT code, with the learned potential PET-MAD choosing the steps, 2 runs (136 atoms): 2,193 to 3,073 s each on 16 vCPUs (AMD EPYC, Intel Xeon).", "rev-vdW-DF2 relaxation of a slab in our DFT code (100 atoms): 52 s on 16 vCPUs (AMD EPYC).", "rev-vdW-DF2 single point on a slab in our DFT code, with a search for lower electronic states, 2 runs (100 atoms): 39 to 812 s each on 16 vCPUs (AMD EPYC, Intel Xeon).", "r²SCAN+rVV10 single point on a slab in our DFT code, with a search for lower electronic states, 2 runs (100 to 136 atoms): 264 to 323 s each on 16 vCPUs (AMD EPYC).", "optB88-vdW single point on a slab in our DFT code, with a search for lower electronic states, 2 runs (100 to 136 atoms): 190 to 194 s each on 16 vCPUs (Intel Xeon).", "RPBE single point on a slab in our DFT code, with a search for lower electronic states, 2 runs (100 to 136 atoms): 114 to 118 s each on 16 vCPUs (AMD EPYC, Intel Xeon).", "searches for saddles and their ends with a learned potential, and not DFT (136 atoms): 29 s on one shared H100.", "a run of our DFT code that needed more memory (136 atoms): 1,478 s on 16 vCPUs (Intel Xeon).", "rev-vdW-DF2 single point on a slab in our DFT code, with a search for lower electronic states (136 atoms): 501 s on 32 vCPUs (Intel Xeon).", "rev-vdW-DF2 force constants of an adsorbate by finite differences in our DFT code, 6 runs (136 atoms): 814 to 1,594 s each on 16 vCPUs (AMD EPYC, Intel Xeon)."]}